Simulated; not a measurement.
{"formula": "TiMnCo2Ir2Ga2", "space_group": "P-4m2", "property": "Bader charges", "method": {"name": "r²SCAN, with Bader's analysis of the density", "program": "our DFT code", "known_error": "In our tests on over 100 crystals, our DFT code's and VASP's mean charges of an element differed by 0.01 e in the median, and by about 0.3 e at most, in perchlorates, where our DFT code's match a calculation with all the electrons."}, "notes": ["Sites are numbered by element in the order of the structure's list, and are given only where an element's atoms differ by 0.05 e or more.", "A Bader charge is not an oxidation state: in a salt it's usually smaller, and in an alloy it also counts how the atoms share the space.", "Our own script averages the atoms' charges, and gives any maximum of the density on a bond between two like atoms of a non-metal or metalloid to those atoms.", "Electrons between the atoms, as in an electride, count as an atom's unless the density has a maximum there.", "The values leave out spin–orbit coupling.", "The remaining notes are on the crystal's structure and ground state.", "r²SCAN can give a metal moments that are too large, or that the real one lacks, and can choose the wrong order."], "structure": {"cell": {"a": 4.169, "c": 6.062}, "sites": [["Ti", "1a", 0, 0, 0], ["Mn", "1c", 0.5, 0.5, 0.5], ["Co", "2g", 0, 0.5, 0.2542], ["Ir", "2g", 0, 0.5, 0.7493], ["Ga", "1b", 0.5, 0.5, 0], ["Ga", "1d", 0, 0, 0.5]], "relaxed_in": "r²SCAN", "starting_structure": "a calculated one from the Open Quantum Materials Database"}, "values": {"mean_charges_e": {"Ti": 1.51, "Mn": 0.77, "Co": -0.1, "Ir": -1.52, "Ga": 0.48}, "charges_of_unlike_sites_e": {"Ga1": 0.45, "Ga2": 0.5}, "mean_basin_volumes_Å3": {"Ti": 8.7, "Mn": 9.9, "Co": 12.0, "Ir": 20.1, "Ga": 11.2}}, "ground_state": {"method": "r²SCAN", "program": "our DFT code", "energy_above_hull_meV_per_atom": 0, "magnetic_order": "ferromagnetic"}, "run_times": {"this_property": ["Our DFT code, r²SCAN single point with Bader charges (8 atoms, 810 k-points, spin-polarised): 1.8 min on 4 vCPUs (AMD EPYC)."]}}